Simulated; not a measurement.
{"formula": "Sr2CaPaO6", "space_group": "P2_1/c", "property": "relaxed structure and formation energy", "method": {"name": "r²SCAN", "program": "dft", "known_error": "On compounds of Pa to Cm in our tests, with or without rVV10, it missed over 50 measured formation enthalpies by 0.07 to 0.08 eV per atom and 147 volumes by 2.2% on average. Its competing phases and elements may have used any of our builds. Put on one zero, their energies agreed within 0.13 meV per atom in nine of ten, but about one magnetic run in fifty ended in another state."}, "notes": ["A learned potential took the relaxation's first steps, and DFT finished it. No distortion of lower symmetry was looked for, except any that an order of spins or orbitals brings, so the crystal may be unstable against one.", "The values with spin–orbit coupling rest on a further run, with no atom moved and the spins started along c. All the others leave it out. With Pa to Cm we haven't tested the coupling's effect on the formation energy against measurement, and it can differ much between functionals and between programs.", "The hull is built from a list of measured and predicted phases of these elements, in the same method. Most of those were relaxed by a learned potential and then loosely by DFT, which in a few left the potential's cell as it was.", "In our tests the cohesive energies of Th to Cm missed by up to 1 eV per atom.", "The states at the Fermi level are averaged over about 0.1 eV.", "A label such as O1 counts that element's sites, in the structure's order.", "The formation energy is relative to fcc Sr (ferromagnetic in r²SCAN, unlike the real metal; the moments lower that metal by about 8 meV per Sr atom), fcc Ca, tetragonal Pa and O₂ molecules.", "Our list of phases has no other structure of this formula, so none was compared.", "Few compounds of Pa have been made, so a missing competing phase is likelier than usual.", "Protactinium has no stable isotope, so this crystal is radioactive.", "Without a U, r²SCAN can turn an insulating oxide or halide with moments into a metal.", "r²SCAN can give a metal moments that are too large, or that the real one lacks, and can choose the wrong order."], "caution": "Some of these results are doubtful; see the notes after them.", "values": {"formation_energy_eV_per_atom": -3.235, "energy_above_hull_meV_per_atom": 71, "cohesive_energy_eV_per_atom": 6.14, "band_gap_eV": 0.0, "states_at_fermi_level_per_eV_per_atom": 0.4, "unenhanced_sommerfeld_coefficient_mJ_per_K2_per_mol_of_atoms": 0.94, "density_g_per_cm3": 5.75, "volume_Å3_per_atom": 15.66, "magnetic_order": "ferromagnetic", "kind_of_order_is_decided_in_this_method": false, "net_moment_μB_per_formula_unit": 1.0, "formation_energy_with_spin_orbit_eV_per_atom": -3.27, "band_gap_with_spin_orbit_eV": 0.0, "states_at_fermi_level_with_spin_orbit_per_eV_per_atom": 0.47, "dimensions_of_bonding": 3, "is_polar": false, "nearest_neighbours_Å": {"Pa–O": 2.14, "Ca–O": 2.3, "Sr–O": 2.51}, "neighbours": {"Sr": "8 O at 2.51 to 3.28 Å [1 more O at 3.58 Å]", "Ca": "6 O (2 at 2.30, 2 at 2.34 and 2 at 2.37 Å) [CaO₆ octahedron, angles 85 to 95°]", "Pa": "6 O (2 at 2.14 and 4 at 2.15 Å) [PaO₆ octahedron, angles 86 to 94°]", "O1": "1 Pa at 2.14 Å, 1 Ca at 2.30 Å and 3 Sr (1 at 2.52, 1 at 2.79 and 1 at 3.03 Å)", "O2": "1 Pa at 2.15 Å, 1 Ca at 2.34 Å and 3 Sr (1 at 2.51, 1 at 2.69 and 1 at 3.28 Å)", "O3": "1 Pa at 2.15 Å, 1 Ca at 2.37 Å and 2 Sr at 2.52 and 2.59 Å"}, "shortest_distances_of_other_pairs_Å": {"Sr–Ca": 3.47, "Sr–Pa": 3.53}, "lowest_mixture_of_other_formulas": [{"formula": "Sr4Pa2O9", "space_group": "P2_1/c", "share_of_atoms": 0.5, "formation_energy_eV_per_atom": -3.536, "structure_is_by_analogy": true}, {"formula": "CaO", "space_group": "Fm-3m", "share_of_atoms": 0.2, "formation_energy_eV_per_atom": -3.219, "structure_is_from": "the Materials Project"}, {"formula": "SrO2", "space_group": "C2/c", "share_of_atoms": 0.15, "formation_energy_eV_per_atom": -2.097, "structure_is_from": "OQMD"}, {"formula": "SrPa2O6", "space_group": "C2/m", "share_of_atoms": 0.15, "formation_energy_eV_per_atom": -3.865, "structure_is_from": "our own calculations"}], "energy_above_that_mixture_meV_per_atom": 71}, "structure": {"cell": {"a": 5.985, "b": 6.105, "c": 10.335, "beta": 123.98}, "sites": [["Sr", "4e", 0.225, 0.0476, 0.7443], ["Ca", "2a", 0, 0, 0], ["Pa", "2d", 0.5, 0, 0.5], ["O", "4e", 0.1618, 0.196, 0.4458], ["O", "4e", 0.2345, 0.7227, 0.4305], ["O", "4e", 0.3706, 0.0476, 0.2615]], "relaxed_in": "r²SCAN", "before_relaxation": {"source": "a calculated one from the Alexandria database", "space_group": "P2_1/c", "cell": {"a": 6.03, "b": 6.171, "c": 10.459, "beta": 124.45}, "sites": [["Sr", "4e", 0.2284, 0.0475, 0.7452], ["Ca", "2a", 0, 0, 0], ["Pa", "2d", 0.5, 0, 0.5], ["O", "4e", 0.1612, 0.1937, 0.4475], ["O", "4e", 0.2394, 0.7203, 0.4324], ["O", "4e", 0.3728, 0.0501, 0.2626]]}}, "notes_on_the_results": {"notes": ["Through its 8 O, Sr shares faces with 1 Ca and 1 Pa, edges with 4 Sr, 2 Ca and 2 Pa, and corners with 6 Sr, 1 Ca and 1 Pa. Through its 6 O, Ca shares faces with 2 Sr, edges with 4 Sr, and corners with 2 Sr and 6 Pa. Through its 6 O, Pa shares faces with 2 Sr, edges with 4 Sr, and corners with 2 Sr and 6 Ca.", "The SrO₂ in the mixture lies 9 meV per atom below a measured form, which is in space group I4/mmm (COD 1010114).", "The relaxed crystal is itself among the listed phases, one built by analogy with a form of Sr₂CaUO₆.", "The magnetic order is undecided, since the lowest states are too close to rank with confidence."]}, "run_times": {"relaxation_and_ground_state": ["The learned potential PET-MAD, first guess at the structure, which DFT may not use (20 atoms): 12 s on 4 vCPUs (AMD EPYC).", "r²SCAN single point (20 atoms, 36 k-points, spin-polarised): 88 s on 4 vCPUs (Intel Xeon).", "r²SCAN single point, 18 runs: from 12 s (20 atoms, 96 k-points, light settings) to 2.8 min (40 atoms, 48 k-points, spin-polarised, light settings) on 16 vCPUs (Intel Xeon), summing to 16 min.", "r²SCAN relaxation, 2 runs (spin-polarised): 49 s (20 atoms, 120 k-points, 8 steps) and 93 s (40 atoms, 60 k-points, 6 steps) on 16 vCPUs (Intel Xeon).", "r²SCAN single point with band energies, 3 runs (20 atoms, 288 k-points, spin-polarised): from 44 s (bands at 218 k-points) to 55 s (bands at 41 k-points) on 16 vCPUs (Intel Xeon), summing to 2.5 min.", "r²SCAN single point with density of states (20 atoms, 75 k-points, 600-point k-mesh for the density of states, spin-polarised): 35 s on 16 vCPUs (Intel Xeon).", "r²SCAN+SOC single point with density of states (20 atoms, 75 k-points, 600-point k-mesh for the density of states): 4.0 min on 16 vCPUs (Intel Xeon).", "Together these used 6.9 vCPU-hours."]}}